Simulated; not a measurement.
{"formula": "PdSeBr3", "space_group": "C2/c", "property": "relaxed structure and formation energy", "method": {"name": "r²SCAN+rVV10", "program": "dft", "known_error": "On crystals of molecules or chains in our tests, it missed measured formation enthalpies by 0.07 eV per atom and volumes by 3% on average. Its competing phases and elements may have used any of our builds. Put on one zero, their energies agreed within 0.13 meV per atom in nine of ten, but about one magnetic run in fifty ended in another state."}, "notes": ["A learned potential took the relaxation's first steps, and DFT finished it. No distortion of lower symmetry was looked for, except any that an order of spins or orbitals brings, so the crystal may be unstable against one.", "The hull is built from a list of measured and predicted phases of these elements, in the same method. Most of those were relaxed by a learned potential and then loosely by DFT, which in a few left the potential's cell as it was.", "In our tests the cohesive energies of 22 transition metals missed by 0.4 eV per atom on average, and a compound carries its elements' errors in proportion.", "A label such as Br1 counts that element's sites, in the structure's order.", "The formation energy is relative to fcc Pd (ferromagnetic in r²SCAN+rVV10, unlike the real metal; the moments lower that metal by about 10 meV per Pd atom), trigonal Se and solid Br₂.", "Our list of phases has no other structure of this formula, so none was compared."], "caution": "Some of these results are doubtful; see the notes after them.", "values": {"formation_energy_eV_per_atom": -0.253, "energy_above_hull_meV_per_atom": 59, "cohesive_energy_eV_per_atom": 2.57, "band_gap_eV": 1.04, "gap_is_direct": false, "least_direct_gap_eV": 1.09, "density_g_per_cm3": 4.51, "volume_Å3_per_atom": 31.32, "magnetic_order": "none", "dimensions_of_bonding": 1, "is_polar": false, "nearest_neighbours_Å": {"Pd–Se": 2.33, "Se–Br": 2.39, "Pd–Br": 2.44}, "neighbours": {"Pd": "1 Se at 2.33 Å and 4 Br (3 at 2.44 to 2.48 and 1 at 3.33 Å) [PdSeBr₃ square, angles 73 to 102°; 1 more Br at 3.72 Å]", "Se": "1 Pd at 2.33 Å, 2 Br at 2.39 and 2.85 Å and 1 Se at 2.51 Å", "Br1": "2 Pd at 2.46 and 2.48 Å (91° apart)", "Br2": "1 Se at 2.39 Å", "Br3": "2 Pd at 2.44 and 3.33 Å and 1 Se at 2.85 Å"}, "shortest_distances_of_other_pairs_Å": {"Pd–Pd": 3.54}, "lowest_mixture_of_other_formulas": [{"formula": "Pd3Br8", "space_group": "P4_32_12", "share_of_atoms": 0.423, "formation_energy_eV_per_atom": -0.371, "structure_is_by_analogy": true}, {"formula": "PdSe2Br2", "space_group": "C2/m", "share_of_atoms": 0.423, "formation_energy_eV_per_atom": -0.31, "structure_is_by_analogy": true}, {"formula": "SeBr4", "space_group": "C2/c", "share_of_atoms": 0.154, "formation_energy_eV_per_atom": -0.154, "structure_is_by_analogy": true}], "energy_above_that_mixture_meV_per_atom": 59}, "structure": {"cell": {"a": 6.616, "b": 15.338, "c": 12.361, "beta": 92.61}, "sites": [["Pd", "8f", 0.0603, 0.1985, 0.4173], ["Se", "8f", 0.0606, 0.0676, 0.1552], ["Br", "8f", 0.1368, 0.3501, 0.4765], ["Br", "8f", 0.1738, 0.0469, 0.8895], ["Br", "8f", 0.262, 0.2315, 0.1786]], "relaxed_in": "r²SCAN+rVV10", "before_relaxation": {"source": "a calculated one from the Alexandria database", "space_group": "C2/c", "cell": {"a": 8.069, "b": 15.581, "c": 12.731, "beta": 97.45}, "sites": [["Pd", "8f", 0.0769, 0.1977, 0.4212], ["Se", "8f", 0.0361, 0.0691, 0.1548], ["Br", "8f", 0.1387, 0.3434, 0.4982], ["Br", "8f", 0.1569, 0.0474, 0.8942], ["Br", "8f", 0.2119, 0.225, 0.1607]]}}, "notes_on_the_results": {"notes": ["The crystal's relaxation moved far from the starting structure.", "Through its 4 Br, Pd shares edges with 2 Pd. That count leaves out Se.", "The strongest bonds, judged by their lengths, form chains, and the shortest contact between those is Se–Br at 3.42 Å.", "No moments survive from a start with parallel spins.", "The band gap is indirect, from the zone-boundary point k = (0.5, 0.5, −0.5) to the zone-boundary point k = (0.5, 0.5, 0). At their nearest, the two edges' k-points lie 0.25 Å⁻¹ apart. The least direct gap lies at a point near k = (0.43, 0.62, 0.13). Here k is in the reciprocal axes of the conventional cell.", "In our tests on compounds of Rh, Ir, Pd, Pt or Au with oxygen or a halogen, so narrow a gap in r²SCAN+rVV10 was typically 45 to 65% narrower than HSE06's, which may itself be too wide."]}, "run_times": {"relaxation_and_ground_state": ["The learned potential PET-MAD, first guess at the structure, which DFT may not use (20 atoms): 15 s on 4 vCPUs (AMD EPYC).", "r²SCAN+rVV10 single point (20 atoms, 18 k-points, spin-polarised): 22 s on 16 vCPUs (Intel Xeon).", "r²SCAN+rVV10 relaxation, 3 runs (20 atoms): from 17 s (16 k-points, 7 steps) to 37 s (18 k-points, 14 steps) on 16 vCPUs (Intel Xeon), summing to 71 s.", "r²SCAN+rVV10 single point with band energies, 3 runs (20 atoms, 16 k-points): from 8 s (bands at 15 k-points) to 37 s (bands at 61 k-points) on 16 vCPUs, summing to 63 s.", "Together these used 43 vCPU-minutes."]}}